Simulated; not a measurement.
{"subject": "Diffusion of one In adatom on Si(111), with one H on each top Si atom", "series": ["Adatoms on Si(111), with one H on each top Si atom, in which the adatom changes"], "substrate": "The cell has H₁₈Si₅₄ and one adatom, in 11.53 × 11.53 Å at 120°, and is 25.5 Å high. The slab was cut from the bulk crystal, with 3 bilayers and an H-capped back. The lowest bilayer and its H are held. Its lattice constants are r²SCAN+rVV10's. The clean slab was relaxed in each semilocal method, also from one random shake, which found nothing lower by over 0.02 eV.", "method": {"r²SCAN+rVV10": "Plane-wave PAW in the DFT code, with a cutoff of 510 eV (the middle of a smooth one), 2 × 2 k-points centred on Γ, Gaussian smearing of 0.01 eV extrapolated to zero, and a dipole correction. Spin is collinear, with a free moment. Each site and saddle is converged to 0.03 eV/Å on DFT's own forces, and each saddle's DFT curvature along its path is negative or nearly zero, unless a doubt says otherwise. Forces had an SCF tolerance of 1e-6 eV an atom, which is looser than the default. Each energy had the default, and the program's search for lower electronic states.", "rev-vdW-DF2": "Converged in the same way in the same cell, with a cutoff of 510 eV. Its points began at r²SCAN+rVV10's, and it had no search of its own for other sites or paths.", "PBEsol": "Converged in the same way in the same cell, with a cutoff of 510 eV. Its points began at r²SCAN+rVV10's, and it had no search of its own for other sites or paths.", "HSE06+D3(BJ)": "Single points on r²SCAN+rVV10's structures, at 510 eV, with the search for lower electronic states. D3 has its published weights, under which its coefficients can jump along a path, so the barriers are HSE06's without it. Only each route's highest saddle was repeated.", "search": "The learned potential PET-MAD-S v1.6.0 and then PET-OMat-S v1.0.0, corrected to this case's 24 r²SCAN+rVV10 points, proposed the structures. From 8 unlike places it found 2 sites and traced 1 path between sites. Exchange with the surface's atoms isn't covered. Every energy here is DFT's, but which sites a saddle joins, and the stability of each point in other directions, rest on that corrected potential. Two uncorrected potentials also relaxed starts on and between the surface's caps, and gave no new low site. Routes that stop at a minimum beneath the surface weren't sought.", "left_out": "The energies have no zero-point or thermal part, and no spin–orbit coupling. The cell is neutral, and the surface has no defects but those named."}, "known_errors": ["Against 87 measured barriers on flat faces, mostly of metals, r²SCAN+rVV10's median error is 26% (0.08 eV), more often too high than too low, which misses our mark of 20%. Between cases that share an adatom or a substrate and differ by over 0.1 eV, it has the right order in 169 of 186 pairs, with a mean error of 47% of the mean difference. The measurements have errors too, and those of different laboratories sometimes differ severalfold. Only 9 of them aren't on metals (Ge(001), Si(001), TiO2(110), graphene), and there the median error is 31% (0.09 eV), or 26% in PBEsol.", "Against 26 measured adsorption energies of metal atoms, nearly all on metals, r²SCAN+rVV10's median error is 26% (0.53 eV; always guessing the measured median gives 15%), and it binds too strongly in 21. That misses our mark of 10%.", "A harder search from other starts, begun on another potential, was made for 19 random cases of this sort (4 slower ones, on the less symmetric faces above all, had not ended, and may do worse). It changed 1 of 18 barriers by over 0.03 eV (+0.12 eV), and 3 more had a value in only one of the searches. Rearranged structures are only met by chance, and it met one over 0.1 eV below the usual search's lowest in 4 of those cases. In one its lowest site was 0.1 eV (3%) lower.", "Thicker or wider slabs of this sort weren't tried with an adatom."], "meanings": "An adsorption energy is from the clean slab and the free atom, and is negative where the atom binds. A barrier for hopping is the highest saddle on the lowest route that was found from the adatom's lowest site to a copy of it, less that site's energy. A structure counts as rearranged, and not as a site, if an atom of the slab has left its place, or if the adatom lies over 2 Å below where it would touch the slab from above (by covalent radii). Hydrogen isn't counted in that height, and at a site the hydrogens may have turned, and one may have left its atom, by up to 4.2 Å.", "doubts": ["Some of these results are doubtful; see the notes after them."], "energies_eV": {"barrier for hopping, in the easiest direction": {"r²SCAN+rVV10": 0.091, "rev-vdW-DF2": 0.077, "PBEsol": 0.118, "HSE06": 0.121}, "adsorption energy": {"r²SCAN+rVV10": -0.76, "rev-vdW-DF2": -0.787, "PBEsol": -1.095, "HSE06+D3(BJ)": -0.953}, "adsorption energy in a structure with a surface bond to H opened": {"r²SCAN+rVV10": -0.546, "rev-vdW-DF2": -0.377, "PBEsol": -0.512}}, "agreement_between_methods": ["The barrier for hopping spans 0.044 eV among these 4 methods, or 43% of their mean size.", "The adsorption energy spans 0.335 eV among these 4 methods, or 37% of their mean size.", "The adsorption energy in a structure with a surface bond to H opened spans 0.169 eV among these 3 methods, or 35% of their mean size.", "They agree on the sign of each energy that more than one of them gives."], "rates_per_second": {"about": "At 25, 100, 250 and 400 °C, for crossing one copy of that saddle from the site that its barrier counts from, by transition-state theory with no tunnelling or recrossing. Every method takes r²SCAN+rVV10's prefactors, which treat the adatom alone, on a held slab, as a quantum harmonic oscillator. The prefactors haven't been checked against measurements, and an error of 0.1 eV in a barrier changes a rate 49-fold at 25 °C and 5.6-fold at 400 °C.", "hopping, in the easiest direction": {"prefactor": "8.8e11, 8.8e11, 8.8e11, 8.8e11 (from vibrations of 1.3, 1.3 and 1.9 THz at the site, and 1.7 and 2.0 THz across the saddle)", "note": "The barrier is under 3 kT from 25 °C in rev-vdW-DF2, and from 100 °C in r²SCAN+rVV10, and from 250 °C in PBEsol and HSE06. The motion is then no longer by separate hops, and the rate is only a scale.", "r²SCAN+rVV10": "2.6e10, 5.2e10, 1.2e11, 1.8e11", "rev-vdW-DF2": "4.4e10, 8.0e10, 1.6e11, 2.3e11", "PBEsol": "8.9e9, 2.2e10, 6.4e10, 1.2e11", "HSE06": "7.9e9, 2.0e10, 6.0e10, 1.1e11", "fastest_over_slowest": "5.5, 3.9, 2.7, 2.1"}}, "routes_in_r²SCAN+rVV10": {"barrier for hopping, in the easiest direction": "Routes of this height span the whole plane. On the corrected potential one of them has 2 moves, of 2.2 and 2.2 Å, and advances by (3.8, 0.0) Å."}, "sites_and_saddles_in_r²SCAN+rVV10": {"lowest site": {"nearest_neighbours_A": "3 H at 2.54, 3 Si at 3.20, 1 Si at 3.70, 2 Si at 3.71", "height_over_the_clean_slab's_outermost_atom_A": 0.72, "most_displaced_atom_of_the_slab": "H, by 0.21 Å", "adatom's_Bader_charge_e": 0.5, "adatom's_Hirshfeld_moment_muB": 0.26, "cell's_moment_muB": 1.0, "highest_filled_and_lowest_empty_level_at_the_sampled_k_points_from_the_vacuum_eV": {"r²SCAN+rVV10": [-3.39, -3.24], "HSE06+D3(BJ)": [-3.35, -3.1]}, "atoms_around_the_adatom_A": "In 0.00 0.00 0.00; H -2.10 1.21 -0.77; H 2.10 1.21 -0.77; H 0.00 -2.43 -0.77; Si -1.96 1.13 -2.27; Si 1.96 1.13 -2.27; Si 0.00 -2.26 -2.27; Si 0.00 2.23 -2.96; Si -1.93 -1.12 -2.96; Si 1.93 -1.12 -2.96"}, "saddle of the hop": {"energy_over_the_lowest_site_eV": 0.091, "nearest_neighbours_A": "2 H at 2.39, 1 Si at 3.17, 1 H at 3.19, 2 Si at 3.19", "height_over_the_clean_slab's_outermost_atom_A": 0.89, "most_displaced_atom_of_the_slab": "H, by 0.25 Å", "adatom's_Bader_charge_e": 0.51, "adatom's_Hirshfeld_moment_muB": 0.22, "cell's_moment_muB": 1.0, "highest_filled_and_lowest_empty_level_at_the_sampled_k_points_from_the_vacuum_eV": {"HSE06+D3(BJ)": [-3.06, -2.94]}, "adatom's_rough_share_of_the_motion_along_the_path": 0.94, "atoms_around_the_adatom_A": "In 0.00 0.00 0.00; H -0.77 2.05 -0.97; H 1.39 -1.69 -0.97; Si -0.66 -0.38 -3.08; H -2.65 -1.53 -0.89; Si -0.68 1.90 -2.47; Si 1.31 -1.54 -2.47; H 3.17 1.83 -0.89; Si -2.61 -1.51 -2.39"}, "other site 1": {"energy_over_the_lowest_site_eV": 0.004, "nearest_neighbours_A": "2 H at 2.52, 1 H at 2.53, 1 Si at 2.98, 3 Si at 3.29", "height_over_the_clean_slab's_outermost_atom_A": 0.79, "most_displaced_atom_of_the_slab": "H, by 0.17 Å", "adatom's_Bader_charge_e": 0.59, "adatom's_Hirshfeld_moment_muB": 0.11, "cell's_moment_muB": 1.0, "atoms_around_the_adatom_A": "In 0.00 0.00 0.00; H 2.06 -1.19 -0.85; H 0.00 2.38 -0.85; H -2.06 -1.19 -0.85; Si 0.00 0.00 -2.98; Si 1.97 -1.14 -2.37; Si 0.00 2.28 -2.37; Si -1.98 -1.14 -2.37"}, "structure with a surface bond to H opened": {"found": "Apart from the search, by a relaxation that began with the atom inside such a bond. Here one Si–H bond has gone from 1.50 to 3.86 Å, with that H 1.77 Å from the adatom. Any other method relaxed this structure.", "nearest_neighbours_A": "1 H at 1.77, 1 Si at 2.63", "height_over_the_clean_slab's_outermost_atom_A": 1.15, "most_displaced_atom_of_the_slab": "H, by 2.52 Å, with its neighbours 1 In at 1.77 Å", "adatom's_Hirshfeld_moment_muB": 0.61, "atoms_around_the_adatom_A": "In 0.00 0.00 0.00; H 1.24 0.73 1.02; Si 0.13 0.07 -2.62; H -3.72 0.08 -1.15; H -1.79 -3.26 -1.15; H -1.78 3.38 -1.15; H 2.04 -3.23 -1.15; Si -1.79 1.17 -3.41; Si 0.12 -2.14 -3.41; H 2.05 3.39 -1.15; H 3.96 0.07 -1.15; Si 2.04 1.18 -3.41"}}, "clean_surface": {"band_edges_on_a_Γ_centred_3x3_mesh_from_the_vacuum_eV": {"r²SCAN+rVV10": [-4.92, -3.63], "HSE06+D3(BJ)": [-5.15, -3.44]}, "the_same_at_the_k_points_of_the_adatom's_runs,_which_can_miss_the_edges": {"r²SCAN+rVV10": [-4.92, -3.63], "HSE06+D3(BJ)": [-5.15, -3.44]}}, "free_atom": {"moment_muB": {"r²SCAN+rVV10": 1.0, "rev-vdW-DF2": 1.0, "PBEsol": 1.0, "HSE06+D3(BJ)": 1.0}}, "notes_on_the_results": {"doubts": ["The search's lowest site opens no bond of the surface's caps. A separate start, with the atom inside one of the surface's bonds to H, ended with one Si–H bond open, 0.21 eV higher in r²SCAN+rVV10. That is only a local minimum, and other such structures, which can be far lower, weren't sought.", "For the lowest site and saddle of the hop, the program warned in HSE06+D3(BJ) that D3's coefficients switch near this geometry, which affects the adsorption energy.", "For the saddle of the hop, the program warned in HSE06+D3(BJ) that the gap may close between the k-points."]}, "run_times": ["r²SCAN+rVV10 relaxation of a clean slab (72 atoms): 49 s on 16 vCPUs (AMD EPYC).", "search for sites and paths on the learned potential PET-MAD-S v1.6.0 (73 atoms): 118 s on 8 vCPUs (AMD EPYC).", "r²SCAN+rVV10 single points that steer the search in the DFT code, 6 runs (73 atoms): 24 to 417 s each on 16 vCPUs (AMD EPYC, Intel Xeon, Intel Xeon 6975P-C).", "search for sites and paths on the learned potential PET-OMat-S v1.0.0, corrected to the DFT points so far, 3 runs (73 atoms): 58 to 206 s each on 8 vCPUs (AMD EPYC, Intel Xeon).", "r²SCAN+rVV10 points that settle a minimum, and its search for lower states, in the DFT code, 2 runs (73 atoms): 216 to 304 s each on 16 vCPUs (AMD EPYC 9755, Intel Xeon).", "r²SCAN+rVV10 points that settle a saddle, and its search for lower states, in the DFT code (73 atoms): 345 s on 16 vCPUs (Intel Xeon).", "search for sites between the caps, on the learned potential PET-MAD-S v1.6.0 (73 atoms): 65 s on 16 vCPUs (AMD EPYC).", "search for sites between the caps, on the learned potential PET-OMat-S v1.0.0 (73 atoms): 31 s on 16 vCPUs (AMD EPYC).", "r²SCAN+rVV10 single point of a clean slab, with the search for lower states, in the DFT code (72 atoms): 60 s on 16 vCPUs (AMD EPYC).", "r²SCAN+rVV10 states of a free atom in the DFT code (1 atoms): 201 s on 8 vCPUs (AMD EPYC).", "r²SCAN+rVV10 single point of a clean slab, for its band edges, in the DFT code (72 atoms): 6 s on one H200.", "r²SCAN+rVV10 points that settle a minimum, and its search for lower states, in the DFT code (73 atoms): 69 s on one H100.", "rev-vdW-DF2 relaxation of a clean slab, 2 runs (72 atoms): 23 to 64 s each on 16 vCPUs (AMD EPYC).", "rev-vdW-DF2 points that settle a minimum, and its search for lower states, in the DFT code (73 atoms): 29 s on one H100.", "PBEsol relaxation of a clean slab, 2 runs (72 atoms): 12 to 44 s each on 16 vCPUs (AMD EPYC).", "PBEsol points that settle a minimum, and its search for lower states, in the DFT code (73 atoms): 50 s on one H100.", "r²SCAN+rVV10 single points for the adatom's vibrations in the DFT code, 2 runs (73 atoms): 316 to 476 s each on 16 vCPUs (AMD EPYC 9755, Intel Xeon).", "rev-vdW-DF2 single point of a clean slab, with the search for lower states, in the DFT code (72 atoms): 39 s on 16 vCPUs (AMD EPYC).", "rev-vdW-DF2 states of a free atom in the DFT code (1 atoms): 142 s on 8 vCPUs (AMD EPYC).", "rev-vdW-DF2 points that settle a minimum, and its search for lower states, in the DFT code, 2 runs (73 atoms): 279 to 288 s each on 16 vCPUs (AMD EPYC, Intel Xeon).", "rev-vdW-DF2 points that settle a saddle, and its search for lower states, in the DFT code (73 atoms): 230 s on 16 vCPUs (Intel Xeon).", "PBEsol single point of a clean slab, with the search for lower states, in the DFT code (72 atoms): 54 s on 16 vCPUs (AMD EPYC).", "PBEsol states of a free atom in the DFT code (1 atoms): 118 s on 8 vCPUs (AMD EPYC).", "PBEsol points that settle a minimum, and its search for lower states, in the DFT code, 2 runs (73 atoms): 60 to 105 s each on 16 vCPUs (AMD EPYC, Intel Xeon 6975P-C).", "PBEsol points that settle a saddle, and its search for lower states, in the DFT code (73 atoms): 144 s on 16 vCPUs (Intel Xeon 6975P-C).", "HSE06+D3(BJ) single point of a clean slab, with the search for lower states, in the DFT code (72 atoms): 23 s on one H100.", "HSE06+D3(BJ) states of a free atom in the DFT code (1 atoms): 234 s on 8 vCPUs (AMD EPYC).", "HSE06+D3(BJ) single point of a clean slab, for its band edges, in the DFT code (72 atoms): 10 s on one H100.", "HSE06+D3(BJ) single points, with the search for lower states, in the DFT code (73 atoms): 39 s on one H100."]}